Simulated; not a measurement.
{"formula": "ZrIr4Sn6", "space_group": "I-42m", "property": "electric field gradients and quadrupole couplings", "method": {"name": "r²SCAN", "program": "dft", "known_error": "These runs use's own PAW data, which differ from the ground state's."}, "notes": ["The gradients are for atoms at rest. Vzz is the tensor's principal value of largest size. A coupling is the size of eQVzz/h, for the isotope's tabulated quadrupole moment Q (Stone, IAEA, INDC(NDS)-0833, 2021). A site's number counts its element's sites in the structure's order.", "Spin–orbit coupling is left out, which can move the gradients at and beside Ir and Sn. In our tests it moved some heavy elements' by next to nothing, and Bi's in Bi₂Se₃ by over half."], "caution": "Some of these results are doubtful; see the notes after them.", "values": {"sites": {"Zr": {"Vzz_1e21_V_per_m2": 5.5, "asymmetry": 0.0, "isotope": "91Zr", "quadrupole_coupling_size_MHz": 23.4, "highest_NQR_line_MHz": 7.02}, "Ir": {"Vzz_1e21_V_per_m2": -5.49, "asymmetry": 0.25, "Vzz_axis": "at 79° to its shortest bond (to Sn)", "isotope": "191Ir", "quadrupole_coupling_size_MHz": 108, "highest_NQR_line_MHz": 54.8}, "Sn1": {"Vzz_1e21_V_per_m2": 35.7, "asymmetry": 0.37}, "Sn2": {"Vzz_1e21_V_per_m2": -21.7, "asymmetry": 0.11}}}, "structure": {"cell": {"a": 6.936, "c": 9.648}, "sites": [["Zr", "2a", 0, 0, 0], ["Ir", "8i", 0.1945, 0.1945, 0.4282], ["Sn", "4c", 0, 0.5, 0], ["Sn", "8i", 0.1523, 0.1523, 0.7098]], "relaxed_in": "r²SCAN", "starting_structure": "a guess, made by putting other elements into a known structure and scaling its cell"}, "ground_state": {"method": "r²SCAN", "program": "dft", "energy_above_hull_meV_per_atom": 147, "magnetic_order": "none"}, "notes_on_the_results": {"notes": ["By Löwdin's projections in the DFT code, Ir's d orbitals hold 8.23 electrons, and dxy + dx²−y² − (dxz + dyz)/2 − dz² is −0.12, with z along the axis of Vzz. These counts move charge from anions to cations, so they compare only between sites with like neighbours, and to about 0.03 electron. A positive imbalance makes Vzz more positive, but uneven p orbitals, which aren't counted, often outweigh it.", "The gradient at Ir is less sure than the known error says.", "At Zr, Sn1 and Sn2, a coarser mesh of k-points may change the gradient by up to a quarter, or by 0.04 × 10²¹ V/m² where it is small."]}, "run_times": {"this_property": ["r²SCAN single point with electric field gradients (11 atoms, 10×10×10 k-mesh): 46 s on 4 vCPUs (Intel Xeon).", "r²SCAN single point with electric field gradients on a coarser k-mesh as a check (11 atoms, 7×7×7 k-mesh): 34 s on 4 vCPUs (Intel Xeon).", "r²SCAN single point (11 atoms, 7×7×7 k-mesh): 39 s on 4 vCPUs (AMD EPYC).", "Together these used 7.9 vCPU-minutes."]}}